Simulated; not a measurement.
{"formula": "V2Fe3Ge2", "space_group": "R3m", "property": "electronic permittivity and Born charges", "method": {"name": "HSE06 perturbation theory, with the ions held, on the structure from r²SCAN", "program": "dft", "known_error": "In our tests of HSE06 on 19 crystals without moments, the electronic permittivity was typically 2% from the measured one, and at worst 35% too low."}, "notes": ["The indices and the reflectance, at normal incidence, hold well below the gap and above the vibrations, and the polarisability is by Clausius and Mossotti's relation. A single permittivity is a mean over directions, and the single index and the reflectance follow from the mean electronic permittivity. The principal indices are listed lowest first, and the birefringence is their spread.", "Tensors have x along a and y in the plane of a and b, and a Born tensor is that of the atom at its site's listed position, with a row for each direction of the field. An element's sites are numbered in the structure's order.", "The structure's stability wasn't tested in HSE06.", "The remaining notes are on the crystal's structure and ground state.", "r²SCAN puts the magnetic metals Cr, Fe and Co too low in energy beside many of their compounds, so one that has been made can seem unstable, most of all where that element is among its competing phases.", "In an intermetallic compound, boride, carbide or silicide of a transition metal, the gap in r²SCAN can be too wide as well as too narrow."], "caution": "Some of these results are doubtful; see the notes after them.", "structure": {"cell": {"a": 3.95, "c": 19.143}, "sites": [["V", "3a", 0, 0, 0], ["V", "3a", 0, 0, 0.4904], ["Fe", "3a", 0, 0, 0.1227], ["Fe", "3a", 0, 0, 0.6177], ["Fe", "3a", 0, 0, 0.8707], ["Ge", "3a", 0, 0, 0.2522], ["Ge", "3a", 0, 0, 0.7414]], "relaxed_in": "r²SCAN", "starting_structure": "a calculated one from the Open Quantum Materials Database"}, "values": {"electronic_permittivity": 27.1, "refractive_index": 5.21, "principal_refractive_indices": [5.09, 5.265, 5.265], "birefringence": 0.174, "reflectance_below_the_gap": 0.459, "electronic_polarisability_Å3_per_formula_unit": 18.5, "electronic_permittivity_tensor": [[27.7, 0, 0], [0, 27.7, 0], [0, 0, 25.9]], "born_charges_e": [{"site": "V1", "mean": 6.25, "tensor": [[5.75, 0, 0], [0, 5.75, 0], [0, 0, 7.27]]}, {"site": "V2", "mean": 7.13, "tensor": [[7.89, 0, 0], [0, 7.89, 0], [0, 0, 5.61]]}, {"site": "Fe1", "mean": -7.74, "tensor": [[-7.76, 0, 0], [0, -7.76, 0], [0, 0, -7.68]]}, {"site": "Fe2", "mean": -8.49, "tensor": [[-8.77, 0, 0], [0, -8.77, 0], [0, 0, -7.94]]}, {"site": "Fe3", "mean": -3.83, "tensor": [[-3.8, 0, 0], [0, -3.8, 0], [0, 0, -3.89]]}, {"site": "Ge1", "mean": 3.48, "tensor": [[3.73, 0, 0], [0, 3.73, 0], [0, 0, 2.97]]}, {"site": "Ge2", "mean": 3.19, "tensor": [[2.96, 0, 0], [0, 2.96, 0], [0, 0, 3.66]]}]}, "ground_state": {"method": "r²SCAN", "program": "dft", "energy_above_hull_meV_per_atom": 86, "magnetic_order": "none"}, "notes_on_the_results": {"notes": ["Where the gap without exact exchange is narrow or closed, as it is here, HSE06's electronic permittivity can be far off."]}, "run_times": {"this_property": ["HSE06 single point (7 atoms, 108 k-points): 52 s on 16 vCPUs (AMD EPYC).", "HSE06 DFPT permittivity and Born charges with their ground state (7 atoms, 108 k-points, 144-point k-mesh for the field's response in a reduced basis, 3×3×3 k-mesh for the exact exchange in that response): 10 min on 32 vCPUs (AMD EPYC).", "Together these used 5.8 vCPU-hours."]}}